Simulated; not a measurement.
{"formula": "Ge7Si25", "space_group": "P1", "property": "Bader charges", "method": {"name": "r²SCAN, with Bader's analysis of the density", "program": "our DFT code", "known_error": "In our tests on over 100 crystals, our DFT code's and VASP's mean charges of an element differed by 0.01 e in the median, and by about 0.3 e at most, in perchlorates, where our DFT code's match a calculation with all the electrons."}, "notes": ["Sites are numbered by element in the order of the structure's list, and are given only where an element's atoms differ by 0.05 e or more.", "A Bader charge is not an oxidation state: in a salt it's usually smaller, and in an alloy it also counts how the atoms share the space.", "Our own script averages the atoms' charges, and gives any maximum of the density on a bond between two like atoms of a non-metal or metalloid to those atoms."], "values": {"mean_charges_e": {"Ge": -0.3, "Si": 0.08}, "charges_of_unlike_sites_e": {"Ge1": -0.29, "Ge2": -0.2, "Ge3": -0.2, "Ge4": -0.29, "Ge5": -0.38, "Ge6": -0.37, "Ge7": -0.38, "Si1": 0.02, "Si2": 0.01, "Si3": 0.08, "Si4": 0.11, "Si5": 0.08, "Si6": 0.18, "Si7": 0.18, "Si8": 0.02, "Si9": 0.08, "Si10": 0.08, "Si11": 0.28, "Si12": 0.02, "Si13": 0.18, "Si14": 0.01, "Si15": 0.0, "Si16": 0.08, "Si17": 0.11, "Si18": 0.18, "Si19": 0.1, "Si20": 0.01, "Si21": 0.01, "Si22": 0.0, "Si23": 0.11, "Si24": 0.08, "Si25": 0.11}, "mean_basin_volumes_Å3": {"Ge": 22.9, "Si": 20.0}}, "structure": {"cell": {"a": 7.762, "b": 8.678, "c": 11.641, "alpha": 72.64, "beta": 89.99, "gamma": 63.43}, "sites": [["Ge", "1a", 0, 0, 0], ["Ge", "1a", 0.0593, 0.3836, 0.7464], ["Ge", "1a", 0.2248, 0.0622, 0.8714], ["Ge", "1a", 0.2858, 0.4427, 0.6184], ["Ge", "1a", 0.4082, 0.192, 0.1218], ["Ge", "1a", 0.4717, 0.5658, 0.8714], ["Ge", "1a", 0.6603, 0.6899, 0.1243], ["Si", "1a", 0.0321, 0.9415, 0.6216], ["Si", "1a", 0.0967, 0.3131, 0.3735], ["Si", "1a", 0.125, 0.759, 0.4949], ["Si", "1a", 0.1604, 0.6853, 0.1262], ["Si", "1a", 0.1873, 0.1282, 0.248], ["Si", "1a", 0.2481, 0.5073, 0.9973], ["Si", "1a", 0.3151, 0.8792, 0.7421], ["Si", "1a", 0.3443, 0.8178, 0.3715], ["Si", "1a", 0.3796, 0.2497, 0.4948], ["Si", "1a", 0.4379, 0.627, 0.2498], ["Si", "1a", 0.5059, 0.0036, 0.9955], ["Si", "1a", 0.5351, 0.9399, 0.6202], ["Si", "1a", 0.5686, 0.3757, 0.7459], ["Si", "1a", 0.5973, 0.315, 0.3726], ["Si", "1a", 0.6262, 0.7543, 0.4951], ["Si", "1a", 0.6923, 0.1286, 0.2484], ["Si", "1a", 0.7194, 0.066, 0.8695], ["Si", "1a", 0.7557, 0.5013, 0.9983], ["Si", "1a", 0.7794, 0.4431, 0.6192], ["Si", "1a", 0.8137, 0.8787, 0.7462], ["Si", "1a", 0.8465, 0.8165, 0.3722], ["Si", "1a", 0.877, 0.2529, 0.4975], ["Si", "1a", 0.9078, 0.1923, 0.1239], ["Si", "1a", 0.9444, 0.6247, 0.2514], ["Si", "1a", 0.9684, 0.5701, 0.8739]], "relaxed_in": "r²SCAN", "starting_structure": "a calculated one from the Open Quantum Materials Database"}, "ground_state": {"method": "r²SCAN", "program": "our DFT code", "energy_above_hull_meV_per_atom": 6, "magnetic_order": "none"}, "notes_on_the_results": {"notes": ["The remaining notes are on the crystal's structure and ground state.", "At its size, the gap in r²SCAN is typically 20 to 40% too narrow, by our tests, and can be under half the real one."]}, "run_times": {"this_property": ["Our DFT code, r²SCAN single point with Bader charges (32 atoms, 75 k-points): 44 s on 16 vCPUs (AMD EPYC)."]}}